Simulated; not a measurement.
{"formula": "MgSn5", "space_group": "C2/m", "property": "optical response and colour of a metal", "method": {"name": "r²SCAN", "program": "dft", "known_error": "In our tests on 21 metals, its reflectance near 633 nm missed the measured one by 4 percentage points in the median, but by 19 to 28 in copper, TiN and AuAl₂, and in an earlier test by 38 in VN."}, "notes": ["The spectrum is that of independent particles, without local fields or spin–orbit coupling. The free electrons' damping isn't calculated, but taken as 0.1 eV. The transitions between bands are smeared by 0.1 eV, and their lifetimes, which would smooth peaks and dips, are left out.", "A reflectance is a flat surface's at normal incidence, and the colour is that of its mirror reflection in daylight. They and ε are means over polarisations. The film is free-standing and has that mean ε, and the sunlight is AM1.5G. The sphere is far smaller than the wavelength, and a value for a range is a mean over photon energy.", "The lowest plasmon is taken as the first energy at which ε₁ rises through zero with an ε₂ under 2, or under 5 if that zero is sharp. The strongest peak of energy loss can lie far higher. Over 8 eV ε₁ often grazes zero, so the plasmon can be many eV wide, and another zero could have counted. Its energy hasn't been tested against measurement.", "The remaining notes are on the crystal's structure and ground state.", "r²SCAN puts grey tin, the reference for Sn, about 0.1 eV per atom too far below white tin, the metal (against the real difference in Mehl et al., arXiv:2010.07168). So a metal's formation energy can be about 0.1 eV too high for each Sn atom, as our fit to measured intermetallics also finds, with a wide scatter. That changes its energy above the hull only where elemental Sn is a competing phase."], "caution": "The crystal's structure or ground state is in some doubt; see the notes after the results.", "structure": {"cell": {"a": 13.412, "b": 3.461, "c": 6.996, "beta": 105.75}, "sites": [["Mg", "2a", 0, 0, 0], ["Sn", "2c", 0, 0, 0.5], ["Sn", "4i", 0.3337, 0, 0.6747], ["Sn", "4i", 0.34, 0, 0.1584]], "relaxed_in": "r²SCAN", "starting_structure": "a calculated one from the Alexandria database"}, "values": {"unscreened_plasma_energy_of_free_electrons_eV": 8.31, "least_unscreened_plasma_energy_over_polarisations_eV": 7.11, "polarisation_of_plasmon_and_onset": "in the direction in which the crystal conducts best", "lowest_plasmon_eV": 13.23, "interband_onset_eV": null, "reflectance_percent": {"450 nm": 86, "550 nm": 86, "633 nm": 86, "650 nm": 86}, "permittivity_at_633_nm": {"ε1": -41, "ε2": 24}, "interband_ε2": {"0.5 eV": 177, "0.75 eV": 125, "1 eV": 86, "1.25 eV": 59, "1.5 eV": 39, "2 eV": 22, "3 eV": 7.9, "5 eV": 1.4}, "plasmonic_quality_−ε1/ε2_at_633_nm": 1.7, "colour_CIELAB": {"L*": 94, "a*": 0, "b*": 0, "C*": 0}, "sunlight_absorbed_by_an_opaque_piece_percent": 13, "daylight_through_a_10_nm_film_percent": 11, "width_of_hyperbolic_range_eV": 0.0, "absorption_of_a_small_sphere_in_water_um2_per_um3": {"400 to 700 nm": 4.3, "700 to 1350 nm": 1.2}, "mean_interband_ε2_from_800_to_2500_nm": 91}, "ground_state": {"method": "r²SCAN", "program": "dft", "energy_above_hull_meV_per_atom": 218, "magnetic_order": "none"}, "notes_on_the_results": {"notes": ["The free electrons' plasma energy is 8.31 eV (9.0 along b, 8.7 perpendicular to the ab plane and 7.1 along a). The plasmon is given for light polarised in the direction in which the crystal conducts best. With the transitions between bands, the lowest plasmon lies at 13.23 eV, where that polarisation's ε₁ rises through zero and ε₂, with the free electrons' part, is 0.13.", "For light polarised in the direction in which the crystal conducts best, the ε₂ of the transitions between bands is already over 1 at 0.3 eV, the lowest energy that is looked at, so no onset is given. A clear window, in which it stays under 1 just above the plasmon, is looked for only where the plasmon lies under 5 eV.", "At 633 nm, by axis, ε is −45 + 21i along b, −45 + 19i at 5° from c and −31 + 31i nearly perpendicular to the bc plane. Depending on the polarisation, the reflectance runs from 80 to 90%, a contrast of 10 points.", "The absorption of a small sphere of it in water has no strong, clear peak between 0.5 and 5 eV, but rises to 47 μm² per μm³ by 5 eV. The sphere's plasmon needs ε₁ near −3.5 and a small ε₂.", "The remaining notes are on the crystal's structure and ground state.", "Started from a learned potential's guess instead, DFT relaxes the crystal into another form, with space group C2/m and 26.77 Å³ per atom, which is 31 meV per atom lower, and which the energy above the hull doesn't count.", "Another structure of this formula, one built by analogy with a form of BaSn₅, in space group P6/mmm, lies 14 meV per atom below the crystal."]}, "run_times": {"this_property": ["r²SCAN single point with independent-particle optics (6 atoms, 450 k-points, 87 bands, k·p interpolation between the k-points): 94 s on 4 vCPUs (AMD EPYC)."]}}